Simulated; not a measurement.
{"formula": "C3HI2NS", "space_group": "P2_1/c", "property": "effective masses", "method": {"name": "r²SCAN+rVV10 without spin–orbit coupling or phonons, as the bare bands' conductivity masses, averaged over each edge's carriers at 300 K", "program": "The DFT code and BoltzTraP2 26.3.1", "known_error": "We have no test on crystals of molecules, whose masses depend strongly on the functional, and whose real carriers often hop as small polarons."}, "notes": ["A carrier's mass is the harmonic mean over directions.", "The distance to the next band is the least at one k-point, among the states within 0.1 eV of the edge.", "Spin–orbit coupling on its heavy atoms can change the masses markedly.", "Coordinates of k are in the reciprocal axes of the conventional cell.", "The remaining notes are on the crystal's structure and ground state.", "In a crystal of molecules, the gap in r²SCAN+rVV10 was typically 35 to 45% narrower than by G₀W₀ in our tests."], "values": {"electron_mass_mₑ": 2.4, "electron_masses_by_direction_mₑ": {"along b": 1.5, "along [10−1]": 2.3, "at 6° from [101]": 6.0}, "electron_density_of_states_mass_mₑ": 4.1, "effective_density_of_conduction_states_at_300_K_per_cm3": 2.1e+20, "conduction_bottom_at": "near k = (0, 0.16, 0)", "distance_to_the_next_conduction_band_eV": 0.0, "hole_mass_mₑ": 2.1, "hole_masses_by_direction_mₑ": {"at 5° from the normal to the bc plane": 1.7, "along b": 2.1, "at 5° from c": 3.0}, "hole_density_of_states_mass_mₑ": 3.2, "effective_density_of_valence_states_at_300_K_per_cm3": 1.4e+20, "valence_top_at": "near k = (0.33, 0, −0.67)", "distance_to_the_next_valence_band_eV": 0.01}, "structure": {"cell": {"a": 7.27, "b": 13.461, "c": 7.842, "beta": 117.65}, "sites": [["C", "4e", 0.0781, 0.1723, 0.3337], ["C", "4e", 0.153, 0.0836, 0.307], ["C", "4e", 0.3662, 0.2277, 0.3409], ["H", "4e", 0.0666, 0.682, 0.1607], ["N", "4e", 0.1995, 0.2467, 0.8519], ["S", "4e", 0.3867, 0.1027, 0.3059], ["I", "4e", 0.0043, 0.5534, 0.7493], ["I", "4e", 0.4042, 0.674, 0.6364]], "relaxed_in": "r²SCAN+rVV10", "starting_structure": "a measured one from the Crystallography Open Database"}, "ground_state": {"method": "r²SCAN+rVV10", "program": "dft", "energy_above_hull_meV_per_atom": 386, "magnetic_order": "none"}, "run_times": {"this_property": ["r²SCAN+rVV10 single point with band energies, 7 runs (32 atoms, 18 k-points): from 12 s (bands at 2 k-points) to 2.2 min (bands at 320 k-points) on 16 vCPUs (Intel Xeon), summing to 9.1 min.", "BoltzTraP2, band interpolation and Boltzmann transport (32 atoms, 12 bands, 783 irreducible k-points): 23 s on 4 vCPUs (AMD EPYC).", "Together these used 2.4 vCPU-hours."]}}